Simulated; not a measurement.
{"formula": "HoZnSn2", "space_group": "P4/nmm", "property": "optical response and colour of a metal", "method": {"name": "r²SCAN", "program": "our DFT code", "known_error": "In our tests on 21 metals, its reflectance near 633 nm missed the measured one by 4 percentage points in the median, but by 19 to 28 in copper, TiN and AuAl₂, and in an earlier test by 38 in VN."}, "notes": ["The spectrum is that of independent particles, without local fields or spin–orbit coupling. The free electrons' damping isn't calculated, but taken as 0.1 eV. The transitions between bands are smeared by 0.1 eV, and their lifetimes, which would smooth peaks and dips, are left out.", "A reflectance is a flat surface's at normal incidence, and the colour is that of its mirror reflection in daylight. They and ε are means over polarisations. The film is free-standing and has that mean ε, and the sunlight is AM1.5G. The sphere is far smaller than the wavelength, and a value for a range is a mean over photon energy.", "The 4f electrons of Ho are held in the core, so every transition from or to them is missing.", "The lowest plasmon is taken as the first energy at which ε₁ rises through zero with an ε₂ under 2, or under 5 if that zero is sharp. The strongest peak of energy loss can lie far higher. Over 8 eV ε₁ often grazes zero, so the plasmon can be many eV wide, and another zero could have counted. Its energy hasn't been tested against measurement.", "The remaining notes are on the crystal's structure and ground state.", "Ho is calculated as trivalent, with its 4f electrons held in the core, so their moment and levels are left out. Its PAW file is pslibrary's, regenerated with an added f projector that was set by agreement with VASP.", "r²SCAN puts grey tin, the reference for Sn, about 0.1 eV per atom too far below white tin, the metal (against the real difference in Mehl et al., arXiv:2010.07168). So a metal's formation energy can be about 0.1 eV too high for each Sn atom, as our fit to measured intermetallics also finds, with a wide scatter. That changes its energy above the hull only where elemental Sn is a competing phase.", "The ground state's values with spin–orbit coupling are our DFT code's without it, plus the changes that VASP finds in r²SCAN, since our DFT code can't add it with our PAW files that hold 4f electrons in the core."], "values": {"unscreened_plasma_energy_of_free_electrons_eV": 5.31, "least_unscreened_plasma_energy_over_polarisations_eV": 4.04, "polarisation_of_plasmon_and_onset": "across c", "lowest_plasmon_eV": 14.15, "interband_onset_eV": null, "reflectance_percent": {"450 nm": 60, "550 nm": 56, "633 nm": 54, "650 nm": 54}, "permittivity_at_633_nm": {"ε1": 5.1, "ε2": 25}, "interband_ε2": {"0.5 eV": 80, "0.75 eV": 33, "1 eV": 21, "1.25 eV": 16, "1.5 eV": 18, "2 eV": 25, "3 eV": 20, "5 eV": 7.0}, "colour_CIELAB": {"L*": 80, "a*": -1, "b*": -3, "C*": 3}, "sunlight_absorbed_by_an_opaque_piece_percent": 39, "daylight_through_a_10_nm_film_percent": 17, "width_of_hyperbolic_range_eV": 0.0, "absorption_of_a_small_sphere_in_water_um2_per_um3": {"400 to 700 nm": 11, "700 to 1350 nm": 6.1}, "mean_interband_ε2_from_800_to_2500_nm": 28}, "structure": {"origin_choice": 2, "cell": {"a": 4.317, "c": 9.805}, "sites": [["Ho", "2c", 0.25, 0.25, 0.2493], ["Zn", "2a", 0.75, 0.25, 0], ["Sn", "2b", 0.75, 0.25, 0.5], ["Sn", "2c", 0.25, 0.25, 0.8202]], "relaxed_in": "r²SCAN", "starting_structure": "a calculated one from the Materials Project"}, "ground_state": {"method": "r²SCAN", "program": "our DFT code", "energy_above_hull_meV_per_atom": 29, "magnetic_order_without_4f_moments": "none"}, "notes_on_the_results": {"notes": ["The free electrons' plasma energy is 5.31 eV (5.8 across c and 4.0 along c). The plasmon is given for light polarised across c, where the crystal conducts best. That polarisation's ε₁ first rises through zero at 1.55 eV, but with an ε₂ of 18 that is too damped to count as a plasmon. The lowest zero that is sharp, or has little loss, is the plasmon at 14.15 eV.", "Up to 8 eV, the mean ε₂ of the transitions between bands has a local peak of 27 at 2.4 eV. For light polarised across c, the ε₂ of the transitions between bands is already over 1 at 0.3 eV, the lowest energy that is looked at, so no onset is given. A clear window, in which it stays under 1 just above the plasmon, is looked for only where the plasmon lies under 5 eV.", "At 633 nm, depending on the polarisation, it reflects 52% across c and 58% along c, a contrast of 5 points by the unrounded values.", "The absorption of a small sphere of it in water has no strong, clear peak between 0.5 and 5 eV, but rises to 66 μm² per μm³ by 5 eV. The sphere's plasmon needs ε₁ near −3.5 and a small ε₂.", "From 1.26 eV to 1.54 eV, ε₁ is negative for one polarisation and positive for another, and that is the widest of several such stretches. But to count as hyperbolic it has to be larger in size than ε₂ in both, and no such range is 0.05 eV wide. Within that stretch it comes nearest at 1.35 eV, where ε is −6.4 + 17i across c and 6.4 + 16i along c."]}, "run_times": {"this_property": ["Our DFT code, r²SCAN single point with independent-particle optics (8 atoms, 294 k-points, 62 empty bands): 11 min on 4 vCPUs (AMD EPYC)."]}}